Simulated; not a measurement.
{"formula": "BaCu4S3", "space_group": "Cmcm", "property": "point defect", "of": {"defect": "interstitial S"}, "method": {"name": "r²SCAN supercell at one k-point, searched from several starting structures in PBEsol, corrected for its size, and set against HSE06's band edges", "program": "VASP 6.6.1, with our DFT code for the band edges and the permittivity, and pydefect 0.10.1 for the correction", "known_error": "This sort of defect wasn't checked systematically, but donors' levels deeper than 0.1 eV were 0.4 eV from measured ones on average, and anion vacancies' 0.6 eV; formation energies were 0.5 eV off for Schottky and Frenkel pairs, nearly all in halides, and a like calculation of neutral oxygen vacancies was 0.8 eV off."}, "notes": ["Only its likeliest places were calculated, so a lower one may have been missed. Only the nearest neighbours are listed, so longer bonds may be left out.", "The remaining notes are on the crystal's structure and ground state.", "r²SCAN puts Cu's and Ag's filled d levels too high, so such a compound's gap is typically 0.6 to 1.1 eV too narrow, and can close."], "caution": "Some of these results are doubtful; see the notes after them.", "structure": {"cell": {"a": 3.93, "b": 14.476, "c": 10.099}, "sites": [["Ba", "4c", 0, 0.2544, 0.25], ["Cu", "8f", 0, 0.092, 0.5218], ["Cu", "8f", 0, 0.5026, 0.1267], ["S", "4c", 0, 0.9422, 0.25], ["S", "8f", 0, 0.3504, 0.5513]], "relaxed_in": "r²SCAN", "starting_structure": "a measured one from the Crystallography Open Database"}, "values": {"host_band_gap_eV": 0.88, "stable_charges": [0], "further_charges_may_be_stable": true, "transition_levels": [], "formation_energy_with_fermi_level_at_valence_band_top_eV": {"0": 1.6, "-1": 3.07, "-2": 3.99}, "formation_energy_with_fermi_level_in_mid_gap_eV": 1.6, "growth_for_these_energies": {"favours_the_defect": "most", "chemical_potentials_from_elements_at_0_K_eV": {"S": -0.67}, "in_equilibrium_with": ["the phases into which the crystal would decompose, in its place", "elemental Cu", "solid Cu₃S₂ (structure by analogy)"]}, "opposite_growth": {"chemical_potentials_from_elements_at_0_K_eV": {"S": -0.73}, "in_equilibrium_with": ["the phases into which the crystal would decompose, in its place", "elemental Cu", "solid BaCu₃S₃ from Alexandria", "solid BaCu₂S₂ from our own calculations"], "adds_to_formation_energy_eV": 0.06}}, "ground_state": {"method": "r²SCAN", "program": "our DFT code", "energy_above_hull_meV_per_atom": 9, "magnetic_order": "none"}, "notes_on_the_results": {"notes": ["The perfect crystal gains by a distortion that a defect or a carrier set off in another calculation, so it is probably unstable at 0 K, and these numbers are for the undistorted form.", "Charges from 0 to −2 were calculated, in a supercell of 80 atoms whose images lie 10.1 Å apart. There, at one mean-value k-point, away from Γ, VASP relaxed ten defect structures with PBEsol, and then, with r²SCAN, the best at each charge that the defect held. A relaxation stops, often at its first step in the second functional, once it is predicted to gain under 4 meV more in the first or 8 meV in the second, and that gain is counted. One that runs out of steps may have up to 50 meV left. The size correction (after Kumagai and Oba) uses a static permittivity of 14 to 29 by axis, from our DFT code's perturbation theory with r²SCAN. That functional gives this crystal a direct gap of only 0.46 eV, so the permittivity is a rough one, from a coarse k-mesh that avoids the points of high symmetry.", "Aligned by the mean electrostatic potential, HSE06's valence-band top lies 0.63 eV below r²SCAN's, and its conduction-band bottom 0.08 eV above r²SCAN's, whose gap is 0.18 eV with the supercell's settings. Unless it is said below, a deep level stays put while those edges move, so its depth changes by that edge's shift.", "The defect is neutral at every Fermi level, with no level in the gap.", "At a charge of 0, it has 1 S at 2.09 Å and 3 Cu at 2.22 to 2.51 Å, and one Cu atom has moved 1.1 Å away from it.", "At a charge of −2 it or the atoms near it can rearrange, but the best such structure that was found misses being stable by 0.62 eV where it comes nearest: it has 7 Cu at 2.33 to 2.72 Å and 1 Ba at 3.05 Å, and one S atom has moved 1.5 Å away from it.", "These energies put the crystal 9 meV per atom above its competing phases of other formulas, which is within the functional's error, so it is taken as level with them, which narrows the chemical potentials' range or fixes them. From its element at 0 K, whatever else that would form, it costs 0.67 eV less.", "No run was made at a positive charge, since the search stops where PBEsol shows no level of the defect's own for more holes, so such a state isn't ruled out."]}, "run_times": {"this_property": ["Our DFT code, r²SCAN single point (16 atoms, 48 k-points): 18 s on 4 vCPUs (AMD EPYC).", "Our DFT code, HSE06 single point with band energies (16 atoms, 81 k-points, bands at 1 k-point): 3.9 min on 16 vCPUs (AMD EPYC).", "Our DFT code, HSE06 single point (16 atoms, 81 k-points): 3.2 min on 16 vCPUs (AMD EPYC).", "Our DFT code, r²SCAN single point with band energies (16 atoms, 81 k-points, bands at 4 k-points): 20 s on 4 vCPUs (AMD EPYC).", "Our DFT code, r²SCAN DFPT permittivity and Born charges with their ground state (16 atoms, 48 k-points): 6.2 min on 16 vCPUs (AMD EPYC).", "Our DFT code, r²SCAN DFPT Γ-point phonons with their ground state (16 atoms, 48 k-points): 50 min on 16 vCPUs (AMD EPYC).", "pydefect, finite-size charge corrections, 7 runs: 2 to 3 s each on 4 vCPUs, summing to 17 s.", "Its runs, timed or not, include those on the perfect crystal, and any on an element, but not those behind its hull of competing phases."]}}